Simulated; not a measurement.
{"formula": "Sr2EuBiO6", "space_group": "R-3", "property": "refractive index and optical absorption", "method": {"name": "r²SCAN by independent particles, moved to HSE06's gap, without excitons, local fields, phonons or spin–orbit coupling", "program": "dft", "known_error": "We have no test on magnets, and in our tests on 54 other crystals with direct gaps over 1.2 eV, it missed the refractive index measured below the gap by 3% on average."}, "notes": ["Spin–orbit coupling, which is left out, splits a partly filled f shell, and may change the gap and this spectrum markedly.", "The onsets share the error of HSE06's gap. We have no test on trivalent europium, whose empty 4f level may set the gap, and in our tests on three chalcogenides of divalent europium, whose gaps start from 4f levels, HSE06 was 1 to 1.5 eV narrower than the measured gap.", "Coordinates of k are in the reciprocal axes of the conventional cell.", "The remaining notes are on the crystal's structure and ground state.", "r²SCAN puts Eu's filled 4f levels too high, which narrows the gap of a compound of divalent Eu or closes it, and its volume can be 5% too small. It also binds trivalent Eu too weakly, by about 0.6 eV for each Eu atom beyond its usual error, in our test against measurement.", "Beside the open 4f shell of trivalent Ce, Eu or Yb, the gap in r²SCAN usually opens at the 4f levels, and was 4 to 8 times too narrow in our tests on five oxides.", "r²SCAN can choose the wrong magnetic order, or give one to a crystal that really has none."], "caution": "Some of these results are doubtful; see the notes after them.", "structure": {"cell": {"a": 6.064, "c": 14.449}, "sites": [["Sr", "6c", 0, 0, 0.2602], ["Eu", "3a", 0, 0, 0], ["Bi", "3b", 0, 0, 0.5], ["O", "18f", 0.0228, 0.4232, 0.2507]], "relaxed_in": "r²SCAN", "starting_structure": "a calculated one from the Alexandria database"}, "values": {"refractive_index_at_long_wavelengths": 1.91, "electronic_permittivity": 3.65, "refractive_index_at_589_nm": 1.95, "refractive_index_at_589_nm_by_polarisation": {"across c": 1.96, "along c": 1.94}, "birefringence_at_long_wavelengths": 0.017, "birefringence_at_589_nm": 0.015, "abbe_number": 31, "onset_of_direct_absorption_at_1_per_μm_eV": 3.49, "onset_above_band_gap_eV": 0.15, "onset_of_direct_absorption_at_10_per_μm_eV": 3.86, "direct_absorption_at_589_nm_per_μm": 0, "efficiency_of_an_ideal_solar_cell_0.5_μm_thick_by_direct_absorption_percent": 1.2}, "ground_state": {"method": "r²SCAN", "program": "dft", "energy_above_hull_meV_per_atom": 16, "magnetic_order": "ferromagnetic", "kind_of_order_is_decided_in_this_method": false}, "notes_on_the_results": {"notes": ["Every transition is moved up by 2.95 eV, which makes the least direct gap 3.44 eV, as in HSE06. The band gap in HSE06 is 3.34 eV, and without phonons nothing is absorbed between the two.", "The transition across r²SCAN's least direct gap, at the zone-boundary point k = (0, 0, 1.5), is forbidden or nearly so: its Kane energy 2|p|²/m is under 0.01 eV. No transition at that point up to 3.0 eV higher has a mean Kane energy of 1 eV.", "The polarisations' onsets lie close together: their spread, from where one reaches 1 per μm to where all do, is 0.02 eV.", "Up to 10 eV, the mean ε₂, smoothed by 0.1 eV, has peaks of 0.67 at 3.9 eV, 2.0 at 5.7 eV and 3.4 at 6.9 eV.", "The shift exceeds the gap that it corrects, so the strength of the absorption near the edge is uncertain. Where that absorption is strong, the index is uncertain too, even at long wavelengths. In a magnet one shift for all transitions is crude, and those within an ion's own shell, which colour many such crystals, are missing. With Bi, spin–orbit coupling could lower the edge by anything from almost nothing to about 1.2 eV, and no value from this spectrum is corrected for that. If p, d or f levels of Bi form a band edge, spin–orbit coupling mixes them, which can brighten a weak or forbidden transition, though not one that parity forbids. r²SCAN misplaces the f levels of Eu, so the transitions from or to them are unreliable.", "The remaining notes are on the crystal's structure and ground state.", "The crystal lies 16 meV per atom above another structure of this formula, one from the Materials Project in space group P2_1/c.", "Its Eu has a moment of about 6 μB, which marks it as trivalent, or nearly so. The real trivalent ion has no moment in its ground state, since its orbital moment, which is left out here, cancels its spin. r²SCAN also puts its one empty majority-spin 4f level at or just above the Fermi level, which closes any real gap or makes it far too narrow.", "The magnetic order is undecided, since the lowest states are too close to rank with confidence.", "The gap depends on the order: in r²SCAN and on the same k-points, another state, with opposed spins and no net moment, has a gap that is 0.16 eV wider."]}, "run_times": {"this_property": ["HSE06 single point with band energies (10 atoms, 4×4×4 k-mesh, bands at 1 k-point, spin-polarised): 30 s on 16 vCPUs (Intel Xeon).", "r²SCAN single point with independent-particle optics (10 atoms, 400 k-points, 102 bands, k·p interpolation between the k-points, spin-polarised): 20 s on 16 vCPUs (AMD EPYC).", "r²SCAN single point with independent-particle optics (10 atoms, 400 k-points, 1 k-point for the optics, 35 empty bands, spin-polarised): 46 s on 16 vCPUs (Intel Xeon).", "Together these used 26 vCPU-minutes."]}}